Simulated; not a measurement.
{"formula": "BaB6", "space_group": "Pm-3m", "property": "the elastic constants, and the bulk, shear and Young's moduli", "method": {"name": "small strains, starting from the crystal as relaxed in PBEsol", "program": "our DFT code", "run_in": "PBEsol", "as_run": ["Our DFT code strained the relaxed crystal, in PBEsol."], "in_general": "The cell is strained slightly along each independent direction, its atoms are relaxed, and the elastic constants are read from the stresses, in the ground state's own method and magnetic order. The moduli are Hill's means for a dense polycrystal at 0 K. They say how a perfect crystal gives at first, and nothing of when it yields or breaks. Our DFT code, VASP or ABINIT gives the forces and stresses, and our own scripts fit the constants to them. Outside our DFT code they also relax the atoms, and they correct VASP's stress for its cutoff."}, "notes": ["Our DFT code strained the relaxed crystal, in PBEsol."], "structure": {"cell": {"a": 4.241}, "sites": [["Ba", "1a", 0, 0, 0], ["B", "6f", 0.2046, 0.5, 0.5]], "relaxed_in": "PBEsol", "starting_structure": "a measured one from the Crystallography Open Database"}, "values": {"bulk_modulus_in_GPa": 151, "shear_modulus_in_GPa": 135, "Young's_modulus_in_GPa": 311}, "notes_on_the_results": {"notes": ["Elastic constants in GPa (atoms relaxed under strains of about 2%): C₁₁ = 400, C₁₂ = 27.1, C₄₄ = 108.", "A polycrystal, by Hill's mean: bulk modulus 151 GPa, shear modulus 135 GPa, Young's modulus 311 GPa, Poisson's ratio 0.16."]}, "run_times": {"this_calculation": ["Our DFT code, PBEsol relaxation in a fixed cell for the elastic constants, 2 runs (7 atoms, 16×16×16 k-mesh, 4 steps): 10 to 11 s each on 16 vCPUs (AMD EPYC)."]}}